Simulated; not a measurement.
{"formula": "SrLaMg2", "space_group": "Fm-3m", "property": "relaxed structure and formation energy", "method": {"name": "r²SCAN", "program": "dft", "known_error": "On alloys and other crystals with few anions or none in our tests, it missed measured formation enthalpies by 0.05 eV per atom and volumes by 1.5% on average. Its competing phases and elements may have used any of our builds. Put on one zero, their energies agreed within 0.13 meV per atom in nine of ten, but about one magnetic run in fifty ended in another state."}, "notes": ["A learned potential took the relaxation's first steps, and DFT finished it. No distortion of lower symmetry was looked for, except any that an order of spins or orbitals brings, so the crystal may be unstable against one.", "The hull is built from a list of measured and predicted phases of these elements, in the same method. Most of those were relaxed by a learned potential and then loosely by DFT, which in a few left the potential's cell as it was.", "The states at the Fermi level are averaged over about 0.1 eV.", "The formation energy is relative to fcc Sr (ferromagnetic in r²SCAN, unlike the real metal; the moments lower that metal by about 8 meV per Sr atom), double hcp La and hcp Mg."], "values": {"formation_energy_eV_per_atom": -0.062, "energy_above_hull_meV_per_atom": 51, "cohesive_energy_eV_per_atom": 2.35, "band_gap_eV": 0.0, "states_at_fermi_level_per_eV_per_atom": 0.91, "unenhanced_sommerfeld_coefficient_mJ_per_K2_per_mol_of_atoms": 2.14, "density_g_per_cm3": 3.36, "volume_Å3_per_atom": 34.03, "magnetic_order": "none", "dimensions_of_bonding": 3, "is_polar": false, "nearest_neighbours_Å": {"La–Mg": 3.54, "Sr–Mg": 3.54}, "neighbours": {"Sr": "8 Mg at 3.54 Å and 6 La at 4.08 Å", "La": "8 Mg at 3.54 Å and 6 Sr at 4.08 Å", "Mg": "4 La at 3.54 Å and 4 Sr at 3.54 Å"}, "lowest_mixture_of_other_formulas": [{"formula": "LaMg2", "space_group": "Fd-3m", "share_of_atoms": 0.75, "formation_energy_eV_per_atom": -0.15, "structure_is_from": "the Materials Project"}, {"formula": "Sr", "share_of_atoms": 0.25}], "energy_above_that_mixture_meV_per_atom": 51}, "structure": {"cell": {"a": 8.165}, "sites": [["Sr", "4a", 0, 0, 0], ["La", "4b", 0.5, 0.5, 0.5], ["Mg", "8c", 0.25, 0.25, 0.25]], "relaxed_in": "r²SCAN", "before_relaxation": {"source": "a calculated one from the Alexandria database", "space_group": "Fm-3m", "cell": {"a": 8.138}, "sites": [["Sr", "4a", 0, 0, 0], ["La", "4b", 0.5, 0.5, 0.5], ["Mg", "8c", 0.25, 0.25, 0.25]]}}, "notes_on_the_results": {"notes": ["Another structure of this formula, one from Alexandria in space group P4/mmm, lies 15 meV per atom below the crystal. That structure has a formation energy of −0.077 eV per atom and 34.3 Å³ per atom, and is listed with 4 atoms in its primitive cell. On its own mesh of k-points, that structure's gap is zero in r²SCAN.", "The relaxed crystal is itself among the listed phases, one built by analogy with a form of CaLaMg₂.", "No lower state came from starting with parallel or opposed spins."]}, "run_times": {"relaxation_and_ground_state": ["The learned potential PET-MAD, first guess at the structure, which DFT may not use (4 atoms): 8 s on 4 vCPUs (Intel Xeon).", "r²SCAN single point, 6 runs: from 6 s (4 atoms, 6×6×6 k-mesh, light settings) to 13 s (8 atoms, 108 k-points, spin-polarised, light settings) on 4 vCPUs (Intel Xeon), summing to 53 s.", "r²SCAN relaxation, 2 runs (4 atoms, 4 steps): 7 s (7×7×7 k-mesh) and 17 s (12×12×12 k-mesh) on 4 vCPUs (Intel Xeon).", "r²SCAN single point with band energies (4 atoms, 7×7×7 k-mesh, bands at 72 k-points): 10 s on 4 vCPUs (Intel Xeon).", "Together these used 6.3 vCPU-minutes."]}}